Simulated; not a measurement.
{"defect": "interstitial H", "place": "0.4 Å into the monolayer MoS₂ from interface 2, monolayer MoS₂ over amorphous Al₂O₃", "stack": "amorphous Al₂O₃ on monolayer MoS₂", "series": ["interstitial H in a stack of amorphous Al₂O₃ on monolayer MoS₂, by its depth at interface 2, monolayer MoS₂ over amorphous Al₂O₃"], "model": "The clean cell has 210 atoms and is 12.7 × 11.0 Å in the plane. It repeats 6 Å of monolayer MoS₂ and 13 Å of amorphous Al₂O₃, with no vacuum. The periodic stack alternates unstrained monolayer MoS₂ with amorphous Al₂O₃, whose outermost O atoms are 11 Å apart, across van der Waals gaps. The oxide's faces have 2.9 hydroxyl groups per nm². The oxide was melted and quenched alone, between flat walls, on the learned potential NEP89, and then annealed on the learned potential PET-MAD, while a restraint kept the film from polarising along the normal. This one was chosen from 8 that r²SCAN+rVV10 relaxed, by their energies, gaps, built-in fields and odd coordinations. r²SCAN+rVV10 aged it by keeping whichever of 168 local disturbances lowered it, and relaxed its atoms and its period. It is one model of many possible local structures. The disorder of so small a cell leaves a built-in field of about 0.4 V/nm in the film, in HSE06, which shifts its levels with depth.", "method": "Plane-wave PAW DFT in our DFT code, with waves that fade out about a cutoff of 510 eV and end at 561, the one k-point (¼, ¼, ¼) and 0.01 eV of Gaussian smearing. The meta-GGA r²SCAN and the screened hybrid HSE06 each relaxed all the atoms, at a fixed lattice. In this stack r²SCAN has rVV10 and HSE06 has D3(BJ), and the others have no dispersion. In the model that corrects for periodic images, the sheet has its bulk crystal's permittivities over one layer's spacing, and a further 0.6 Å of vacuum, with smoothed edges, parts it from the insulator on each side. That width was fitted to the far atoms' potentials in 58 charged states of such stacks with glasses, and in five with h-BN. The learned potential PET-MAD, which knows no charge, relaxed 120 starts near this site and proposed 30 forms. Rough neutral single points, and then the relaxed states' orbitals, suggested which charges could be stable with the Fermi level between about -1.1 and 3.7 eV on HSE06's scale below. No charge past ±4 was tried, nor past ±2 in a cell that differs from the clean one only by an O atom or an added H. r²SCAN relaxed the likeliest forms, and some that were built by rule, with the charge +1, 0 or −1. In each charge that it held, it also relaxed any new form among the lowest two that another learned potential found from those forms and 32 or more distortions. That search had two rounds, whose starts and forms are counted together, repeats included. The second had more and other distortions, and handed up to twice as many forms to r²SCAN. HSE06 relaxed the lowest of them and further starts, with the charge +1, 0 or −1. Each charge's lowest state was then solved again, in every functional, with a free spin and a search for lower electronic states. A charge counts only if it stays at the defect. Its periodic images are removed by this study's own solution of Komsa and Pasquarello's model, with a Gaussian charge and a fitted dipole between layers of calculated permittivity, lined up at the far atoms. As a check, HSE06 relaxed each state again in a cell of twice the area, without that search. A layer's band edges are calculated apart, in the same functional on a k-mesh, and lined up by the potential at its inner atoms. They are the bulk material's, and lack a thin layer's confinement, though a monolayer's are those of the lone sheet. A crystal's have r²SCAN's shift from spin–orbit coupling, which nothing else has, and a glass's lie in the tails of its bands. No energy has vibrations or temperature.", "known_errors": "Against 10 measured levels of dangling bonds at Si and SiC under SiO₂, HSE06 was 0.58 eV off on average (28% of the gap). That failed our check, as it did no better between like cases than predicting no change. On Si its +1/0 levels were on average 0.31 eV too low (28%), and its 0/−1 levels 0.13 eV too high (12%). On SiC those of a C adatom over a second-layer C, which may not be the measured centre, were 2.01 eV too high (62%). Against 46 measured levels of main-group defects in bulk crystals, placed in the middle of such stacks' channels, HSE06 gave a value for 43, and was 0.13 eV off on average (7% of the gap). That missed our marks, but beat predicting no change between like cases. Against 24 measured levels of transition metals placed likewise, HSE06 was 0.18 eV off on average (13% of the gap). That passed our check. Against 9 measured levels in insulators, which are less surely assigned, HSE06 gave a value for 7, and was 0.54 eV off on average (8% of the insulator's calculated gap), mostly too low. That missed our marks, but beat predicting no change between like cases. Against 36 measured valence offsets at insulators, HSE06 was 0.73 eV off on average (36% of their size), mostly too low. That missed our marks, but beat predicting no change between like cases. HSE06's isotropic hyperfine couplings were a median of 22% from 9 measured ones. That missed our marks, but beat predicting no change between like cases. This stack's HSE06 barrier for holes from MoS₂ into amorphous Al₂O₃, as a mean over its interfaces, is 2.48 eV (75%) under one laboratory's measurement, which was probably on sapphire. A 4×4 k-mesh moved r²SCAN's formation energies of seven defects by up to 0.03 eV (about 1%) in a stack on Si that is 12 Å wide, and a Si vacancy's by 0.18 eV (about 5%) in one of 11 Å. The search for forms had one round unless the method says two, and it can miss a lower one, above all in a glass. After one round, a harder search put some charge over 0.1 eV lower in r²SCAN in 18 of 70 random defects, by 0.55 eV on average (19% of those formation energies) and up to 1.3. After two, a third round did so in 8 of 50 others, by 0.47 eV on average (23% of those formation energies) and up to 1.0. A state with fewer than two unpaired electrons had our DFT code's light search for lower electronic states, and its standard one lowered none of 180 such states. In 139 defects, VASP's r²SCAN levels on the same structures differed by 0.02 eV on average (0.8% of the first layer's HSE06 gap).", "notes": ["A cell of twice the area moves HSE06's energy of charge −1 by +0.22 eV, so the values aren't converged to better than that.", "In charge +1 it lies 1.5 Å into the amorphous Al₂O₃ from interface 2, monolayer MoS₂ over amorphous Al₂O₃.", "In charge −1 it lies 1.1 Å into the amorphous Al₂O₃ from interface 2, monolayer MoS₂ over amorphous Al₂O₃.", "At a level outside the gap of monolayer MoS₂, one of the two charges would in time give its carrier to those bands. It stays at the defect here, since this thin cell's gap is wider or its own atoms hold it."], "conventions": "Edges, levels and orbitals count from each functional's own valence edge of monolayer MoS₂, where that layer comes nearest to the defect. A formation energy has the Fermi level there, and exchanges atoms with H₂ molecules. Atoms keep their numbers in the clean stack. The near atoms' places count from the defect's centre, with z across the layers. Each is at its periodic image nearest that, so a bond may cross the cell's edge. An IAO charge is an atom's charge in our DFT code's intrinsic atomic orbitals. A distortion leaves out any shift of the whole sheet against the film.", "band_edges_eV": {"HSE06": {"monolayer MoS₂": {"valence": 0.0, "conduction": 2.12}, "amorphous Al₂O₃": {"valence": -1.13, "conduction": 4.31}}, "HISS": {"monolayer MoS₂": {"valence": 0.0, "conduction": 2.14}, "amorphous Al₂O₃": {"valence": -1.66, "conduction": 4.85}}, "TASK": {"monolayer MoS₂": {"valence": 0.0, "conduction": 1.76}, "amorphous Al₂O₃": {"valence": -0.59, "conduction": 5.53}}, "r²SCAN": {"monolayer MoS₂": {"valence": 0.0, "conduction": 1.73}, "amorphous Al₂O₃": {"valence": -0.65, "conduction": 3.64}}}, "lowest held charges as the Fermi level rises through the gap of monolayer MoS₂": {"HSE06": ["+1", "−1"], "HISS": ["+1", "−1"], "TASK": ["+1", "−1"], "r²SCAN": ["+1", "−1"]}, "charge_transition_levels": [{"charges": "+1/0", "eV": {"HSE06": 3.48, "HISS": 3.54, "TASK": 3.25, "r²SCAN": 3.1}, "against monolayer MoS₂": {"over the conduction edge": ["HSE06", "HISS", "TASK", "r²SCAN"]}, "in_HSE06": {"both_charges_can_be_the_lowest": false, "mass_weighted_distortion_angstrom_root_u": 7.5, "note": "The two charges differ in their bonds, so the distortion and any relaxation energy include that rebonding, which may have a barrier.", "from the edges of monolayer MoS₂, eV": {"over_valence": 3.48, "under_conduction": -1.36}, "from the edges of amorphous Al₂O₃, eV": {"over_valence": 4.61, "under_conduction": 0.83}, "at the fixed atoms of charge 0": {"vertical_level_eV": 0.74, "relaxation_energy_eV": 2.74}, "eV in a cell of twice the area": 3.48}}, {"charges": "+1/−1", "eV": {"HSE06": 1.98, "HISS": 2.13, "TASK": 1.55, "r²SCAN": 1.58}, "against monolayer MoS₂": {"in the gap": ["HSE06", "HISS", "TASK", "r²SCAN"]}, "in_HSE06": {"both_charges_can_be_the_lowest": true, "mass_weighted_distortion_angstrom_root_u": 13.2, "note": "The two charges differ in their bonds, so the distortion and any relaxation energy include that rebonding, which may have a barrier.", "from the edges of monolayer MoS₂, eV": {"over_valence": 1.98, "under_conduction": 0.14}, "from the edges of amorphous Al₂O₃, eV": {"over_valence": 3.11, "under_conduction": 2.33}, "eV in a cell of twice the area": 2.09}}, {"charges": "0/−1", "eV": {"HSE06": 0.49, "HISS": 0.71, "TASK": -0.14, "r²SCAN": 0.07}, "against monolayer MoS₂": {"in the gap": ["HSE06", "HISS", "r²SCAN"], "under the valence edge": ["TASK"]}, "in_HSE06": {"both_charges_can_be_the_lowest": false, "mass_weighted_distortion_angstrom_root_u": 11.0, "note": "The two charges differ in their bonds, so the distortion and any relaxation energy include that rebonding, which may have a barrier.", "from the edges of monolayer MoS₂, eV": {"over_valence": 0.49, "under_conduction": 1.63}, "from the edges of amorphous Al₂O₃, eV": {"over_valence": 1.61, "under_conduction": 3.82}, "at the fixed atoms of charge 0": {"vertical_level_eV": 2.1, "relaxation_energy_eV": 1.62}, "eV in a cell of twice the area": 0.7}}], "U = E(q+1) + E(q−1) − 2E(q), in eV, by q": {"0": {"HSE06": -2.99, "HISS": -2.83, "TASK": -3.4, "r²SCAN": -3.03}}, "charge_states": [{"charge": "+1", "formation_energy_eV": {"HISS": -2.16, "r²SCAN": -1.62}, "in_HSE06": {"net_spin_moment_mu_B": 0, "atoms": [{"atom": "H211", "bonds_angstrom": {"O110": 0.966}, "iao_charge": 0.43}], "new_bonds_angstrom": {"Al58–O141": 2.04, "Al99–O135": 2.11, "O110–H211": 0.97}, "largest_move_of_a_host_atom_angstrom": {"within 5 Å": 0.56, "beyond": 0.44}, "included_correction_for_periodic_images_eV": 0.14, "near_atoms_angstrom": {"S44": [0.1, 1.08, 1.19], "S34": [-1.48, -1.68, 1.19], "S5": [1.7, -1.67, 1.18], "Mo42": [-1.48, 0.15, 2.73], "Mo12": [1.7, 0.16, 2.71], "S37": [-3.06, 1.07, 1.19], "S14": [3.28, 1.07, 1.17], "Mo41": [0.11, -2.58, 2.73], "O166": [1.12, -0.5, -3.6], "Mo48": [0.1, 2.9, 2.74], "O157": [1.03, 2.17, -3.23], "O201": [-1.61, -2.0, -3.21], "S47": [-1.48, 3.82, 1.19], "O197": [-3.55, 0.45, -2.38], "S16": [1.66, 3.82, 1.21], "S43": [0.11, 1.07, 4.26], "H211": [-4.12, -1.81, -1.93], "O110": [-4.1, -2.08, -2.86]}}, "change of HSE06's formation energy in a cell of twice the area, eV": 0.01, "higher_forms_without_the_electronic_search": {"r²SCAN": [{"eV_higher": 0.2, "net_spin_moment_mu_B": 0, "new_bonds_angstrom": {"O201–H211": 0.97}, "broken_bonds_angstrom": {"Al96–O201": 2.41}}, {"eV_higher": 0.64, "net_spin_moment_mu_B": 0, "new_bonds_angstrom": {"O161–H211": 0.97}}, {"eV_higher": 1.76, "net_spin_moment_mu_B": 0, "new_bonds_angstrom": {"S44–H211": 1.36}}]}}, {"charge": "0", "formation_energy_eV": {"HSE06": 1.4, "HISS": 1.38, "r²SCAN": 1.48}, "in_HSE06": {"net_spin_moment_mu_B": 1, "atoms": [{"atom": "H211", "bonds_angstrom": {"S44": 1.374}, "iao_charge": 0.1}, {"atom": "Mo48", "bonds_angstrom": {"S43": 2.357, "S46": 2.366, "S15": 2.367, "S16": 2.383, "S47": 2.399, "S44": 2.729}, "iao_charge": 0.41, "iao_charge_in_the_clean_stack": 0.41}], "new_bonds_angstrom": {"S44–H211": 1.37}, "largest_move_of_a_host_atom_angstrom": {"within 5 Å": 0.22, "beyond": 0.13}, "hirshfeld_spins": {"Mo48": 0.68, "S44": 0.11}, "hyperfine_couplings_MHz": [{"atom": "H211", "isotope": "H-1", "isotropic": 200.7, "principal_values": [199.6, 200.2, 202.3]}, {"atom": "S44", "isotope": "S-33", "isotropic": 144.5, "principal_values": [132.9, 145.9, 154.8]}, {"atom": "Mo48", "isotope": "Mo-95", "isotropic": 39.3, "principal_values": [3.8, 33.5, 80.5]}, {"atom": "Mo26", "isotope": "Mo-95", "isotropic": -5.2, "principal_values": [-8.8, -4.6, -2.1]}], "localised_orbitals": [{"eV": 0.64, "spin": "up", "filling": 1.0, "share_on_the_near_atoms": 0.74, "largest_shares": {"Mo48": 0.38, "S44": 0.1, "H211": 0.08}}], "included_correction_for_periodic_images_eV": 0.0, "near_atoms_angstrom": {"H211": [0.0, 0.0, 0.0], "S44": [0.0, 0.96, 0.98], "S34": [-1.59, -1.69, 1.15], "S5": [1.61, -1.69, 1.16], "Mo42": [-1.58, 0.16, 2.65], "Mo12": [1.6, 0.17, 2.64], "S37": [-3.18, 1.1, 1.15], "S14": [3.2, 1.1, 1.13], "Mo41": [0.01, -2.56, 2.71], "O166": [1.16, -0.5, -3.61], "O157": [1.04, 2.17, -3.24], "Mo48": [0.0, 3.0, 2.8], "O201": [-1.5, -2.04, -3.23], "O197": [-3.5, 0.49, -2.35], "S43": [0.01, 1.09, 4.18], "S47": [-1.57, 3.85, 1.19], "S16": [1.56, 3.85, 1.21], "S15": [1.63, 3.85, 4.29], "S46": [-1.61, 3.87, 4.29]}}, "change of HSE06's formation energy in a cell of twice the area, eV": 0.0}, {"charge": "−1", "formation_energy_eV": {"HSE06": 1.89, "HISS": 2.09, "r²SCAN": 1.55}, "in_HSE06": {"net_spin_moment_mu_B": 0, "atoms": [{"atom": "H211", "bonds_angstrom": {"Al100": 1.58}, "iao_charge": -0.26}, {"atom": "Al68", "bonds_angstrom": {"O145": 1.787, "O179": 1.8, "O189": 1.802, "O157": 1.818, "O133": 2.035}, "iao_charge": 1.32, "iao_charge_in_the_clean_stack": 1.29}, {"atom": "O164", "bonds_angstrom": {"H208": 0.956, "Al92": 1.736}, "bond_angles_degrees": [115.0], "iao_charge": -0.87, "iao_charge_in_the_clean_stack": -0.81}, {"atom": "Al99", "bonds_angstrom": {"O154": 1.745, "O129": 1.764, "O122": 1.769, "O184": 1.788}, "bond_angles_degrees": [98.8, 99.7, 105.0, 113.8, 115.3, 120.0], "iao_charge": 1.35, "iao_charge_in_the_clean_stack": 1.33}, {"atom": "O137", "bonds_angstrom": {"Al108": 1.889, "Al105": 1.91, "Al64": 2.087, "Al102": 2.168}, "bond_angles_degrees": [86.9, 88.3, 89.0, 89.2, 135.2, 137.7], "iao_charge": -0.89, "iao_charge_in_the_clean_stack": -0.88}, {"atom": "Al100", "bonds_angstrom": {"H211": 1.58, "O157": 1.779, "O170": 1.794, "O166": 1.809}, "bond_angles_degrees": [101.2, 102.5, 109.2, 112.4, 115.2, 115.3], "iao_charge": 1.14, "iao_charge_in_the_clean_stack": 1.35}, {"atom": "O112", "bonds_angstrom": {"Al89": 1.788, "Al79": 1.805, "Al107": 1.881}, "bond_angles_degrees": [94.0, 113.7, 118.3], "iao_charge": -0.9, "iao_charge_in_the_clean_stack": -0.87}, {"atom": "O145", "bonds_angstrom": {"Al68": 1.787, "Al75": 1.849, "Al78": 1.863}, "bond_angles_degrees": [96.9, 105.4, 149.4], "iao_charge": -0.89, "iao_charge_in_the_clean_stack": -0.83}], "new_bonds_angstrom": {"Al100–H211": 1.58}, "broken_bonds_angstrom": {"Al68–O164": 3.3, "Al99–O137": 2.44, "Al100–O112": 3.4, "Al100–O145": 3.62}, "largest_move_of_a_host_atom_angstrom": {"within 5 Å": 1.6, "beyond": 0.53}, "included_correction_for_periodic_images_eV": 0.08, "near_atoms_angstrom": {"S44": [0.28, 0.95, 1.21], "H211": [-0.58, 0.68, -1.46], "S34": [-1.3, -1.81, 1.2], "S5": [1.87, -1.81, 1.2], "Mo42": [-1.3, 0.02, 2.74], "Al100": [-0.07, 0.79, -2.95], "S37": [-2.88, 0.93, 1.2], "Mo12": [1.88, 0.03, 2.73], "O166": [1.07, -0.54, -3.39], "S14": [3.45, 0.93, 1.17], "Mo41": [0.29, -2.72, 2.75], "Mo48": [0.28, 2.77, 2.76], "S47": [-1.3, 3.69, 1.21], "O157": [0.88, 2.25, -3.32], "O201": [-1.61, -2.02, -3.2], "S16": [1.84, 3.68, 1.21], "O170": [-1.44, 0.47, -4.06], "S43": [0.29, 0.93, 4.28], "O197": [-3.75, 0.51, -2.37], "Al107": [2.71, -0.54, -4.29], "Al89": [2.5, 2.14, -4.16], "O189": [-1.74, 3.47, -3.65], "H208": [0.19, 5.25, -1.13], "Al68": [-0.07, 3.44, -4.32], "Al92": [-0.04, -4.72, -3.19], "O164": [0.76, 5.48, -1.86], "O112": [2.26, 0.89, -5.42], "O145": [-0.75, 2.84, -5.86], "O133": [1.71, 3.47, -5.32], "Al78": [-2.54, 3.09, -5.41], "O179": [0.09, 5.21, -4.59], "Al79": [3.28, 0.98, -6.91], "Al75": [0.61, 2.99, -7.1], "O122": [0.59, -2.51, -7.88], "Al64": [1.49, -4.04, 7.88], "O184": [3.24, -2.92, -8.19], "O154": [1.68, -1.29, 9.47], "Al102": [4.97, -2.14, 8.06], "Al99": [1.76, -2.75, -9.18], "O137": [3.32, -3.4, 8.66], "Al105": [4.17, -4.85, 7.76], "O129": [1.06, -4.16, 9.64], "Al108": [4.33, -3.81, -9.4]}}, "change of HSE06's formation energy in a cell of twice the area, eV": 0.22, "higher_forms_without_the_electronic_search": {"r²SCAN": [{"eV_higher": 1.08, "net_spin_moment_mu_B": 0, "new_bonds_angstrom": {"Al86–H211": 1.61, "Al100–O176": 1.83}, "broken_bonds_angstrom": {"Al86–O176": 3.25, "Al99–O137": 2.55, "Al100–O145": 2.82}}, {"eV_higher": 1.43, "net_spin_moment_mu_B": 0, "new_bonds_angstrom": {"Al75–O133": 1.98, "Al92–H211": 1.65}, "broken_bonds_angstrom": {"Al68–O133": 2.67, "Al99–O137": 2.43}}, {"eV_higher": 1.46, "net_spin_moment_mu_B": 0, "new_bonds_angstrom": {"S5–H211": 1.4, "Al58–O141": 2.13}}, {"eV_higher": 1.5, "net_spin_moment_mu_B": 0, "new_bonds_angstrom": {"S19–H211": 1.41}}, {"eV_higher": 1.54, "net_spin_moment_mu_B": 0, "new_bonds_angstrom": {"S34–H211": 1.41}}, {"eV_higher": 2.63, "net_spin_moment_mu_B": 0, "new_bonds_angstrom": {"Al96–H211": 1.81}}]}}], "agreement_of_the_functionals": {"formation_energies_of_one_sign": "3 of 3"}, "run_times": ["r²SCAN relaxation in our DFT code (210 atoms): 71 s on 16 vCPUs (AMD EPYC).", "search of the defect's forms with the learned potential PET-MAD, 2 runs (211 atoms): 482 to 583 s each on 16 vCPUs (Intel Xeon).", "r²SCAN single point with a search for lower states in our DFT code (210 atoms): 210 s on 16 vCPUs (AMD EPYC).", "r²SCAN rough single points on the proposed forms in our DFT code, 4 runs (211 atoms): 68 to 80 s each on 16 vCPUs (AMD EPYC, Intel Xeon).", "r²SCAN relaxation in our DFT code, 31 runs (210 to 211 atoms): 12 to 28 s each on one H100.", "relaxations with a learned potential, and not DFT, 6 runs (211 atoms): 8 to 17 s each on one shared H100.", "r²SCAN single point with a search for lower states in our DFT code, 4 runs (211 atoms): 14 to 18 s each on one H100.", "HSE06 relaxation in our DFT code (210 atoms): 489 s on 16 vCPUs (AMD EPYC).", "HSE06 single point with a search for lower states in our DFT code (210 atoms): 40 s on one H200.", "HSE06 relaxation in our DFT code, 6 runs (211 to 421 atoms): 24 to 66 s each on one H100.", "HSE06 single point with a search for lower states in our DFT code, 5 runs (211 atoms): 34 to 53 s each on one H100.", "HISS single point with a search for lower states in our DFT code, 3 runs (211 atoms): 55 to 57 s each on one H100.", "HISS single point with a search for lower states in our DFT code (210 atoms): 93 s on one H200.", "TASK single point with a search for lower states in our DFT code, 2 runs (211 atoms): 18 s each on one H100.", "TASK single point with a search for lower states in our DFT code, 2 runs (210 to 211 atoms): 219 to 315 s each on 16 vCPUs (AMD EPYC, Intel Xeon 6975P-C).", "HSE06 relaxation in our DFT code (420 atoms): 94 s on one H200."]}